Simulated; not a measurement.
{"formula": "Ca2ZnPN", "space_group": "P2_1/m", "property": "electronic permittivity and Born charges", "method": {"name": "HSE06 perturbation theory, with the ions held, on the structure from r²SCAN", "program": "dft", "known_error": "In our tests of HSE06 on 19 crystals without moments, the electronic permittivity was typically 2% from the measured one, and at worst 35% too low."}, "notes": ["The indices and the reflectance, at normal incidence, hold well below the gap and above the vibrations, and the polarisability is by Clausius and Mossotti's relation. A single permittivity is a mean over directions, and the single index and the reflectance follow from the mean electronic permittivity. The principal indices are listed lowest first, and the birefringence is their spread.", "Tensors have x along a and y in the plane of a and b, and a Born tensor is that of the atom at its site's listed position, with a row for each direction of the field. An element's sites are numbered in the structure's order.", "The structure's stability wasn't tested in HSE06.", "The remaining notes are on the crystal's structure and ground state.", "The gap in r²SCAN is typically 20 to 30% too narrow, by our tests."], "caution": "Some of these results are doubtful; see the notes after them.", "values": {"electronic_permittivity": 6.8, "refractive_index": 2.61, "principal_refractive_indices": [2.473, 2.605, 2.741], "birefringence": 0.269, "reflectance_below_the_gap": 0.199, "electronic_polarisability_Å3_per_formula_unit": 14.7, "electronic_permittivity_tensor": [[6.71, 0, 0.22], [0, 7.51, 0], [0.22, 0, 6.19]], "born_charges_e": [{"site": "Ca1", "mean": 2.33, "tensor": [[2.34, 0, 0.06], [0, 2.29, 0], [-0.07, 0, 2.36]]}, {"site": "Ca2", "mean": 2.39, "tensor": [[2.45, 0, 0.11], [0, 2.2, 0], [0.14, 0, 2.53]]}, {"site": "Zn", "mean": 1.36, "tensor": [[1.53, 0, 0.39], [0, 2.06, 0], [0.38, 0, 0.48]]}, {"site": "P", "mean": -2.78, "tensor": [[-2.56, 0, -0.08], [0, -3.43, 0], [-0.06, 0, -2.35]]}, {"site": "N", "mean": -3.3, "tensor": [[-3.76, 0, -0.47], [0, -3.12, 0], [-0.39, 0, -3.01]]}]}, "structure": {"cell": {"a": 6.582, "b": 3.768, "c": 7.902, "beta": 107.37}, "sites": [["Ca", "2e", 0.1739, 0.25, 0.3755], ["Ca", "2e", 0.194, 0.25, 0.9657], ["Zn", "2e", 0.5264, 0.25, 0.7457], ["P", "2e", 0.6902, 0.25, 0.3029], ["N", "2e", 0.8301, 0.25, 0.8271]], "relaxed_in": "r²SCAN", "starting_structure": "a calculated one from the Alexandria database"}, "ground_state": {"method": "r²SCAN", "program": "dft", "energy_above_hull_meV_per_atom": 16, "magnetic_order": "none"}, "notes_on_the_results": {"notes": ["Those differ slightly, which adds to the error of any difference between the runs, and can by itself fail a check.", "The field's first k-mesh was too coarse, so HSE06's response is from a finer one.", "Where the gap without exact exchange is narrow or closed, as it is here, HSE06's electronic permittivity can be far off."]}, "run_times": {"this_property": ["HSE06 single point (10 atoms, 24 k-points): 13 s on 16 vCPUs (Intel Xeon).", "HSE06 DFPT permittivity and Born charges with their ground state (10 atoms, 24 k-points): 3.0 min on 16 vCPUs (AMD EPYC).", "r²SCAN DFPT permittivity and Born charges with their ground state (10 atoms, 24 k-points): 98 s on 4 vCPUs (Intel Xeon).", "r²SCAN DFPT permittivity and Born charges with their ground state (10 atoms, 80 k-points, 252-point k-mesh for the density and further k-points of its own for the field's response): 82 s on 16 vCPUs (AMD EPYC).", "HSE06 DFPT permittivity and Born charges with their ground state (10 atoms, 96 k-points, further k-points of its own for the field's response): 6.5 min on 32 vCPUs (Intel Xeon).", "Together these used 4.8 vCPU-hours."]}}